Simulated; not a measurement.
{"formula": "KLiPaS3", "space_group": "Cmcm", "property": "effective masses", "method": {"name": "r²SCAN without spin–orbit coupling or phonons, as the bare bands' conductivity masses, averaged over each edge's carriers at 300 K", "program": "The DFT code and BoltzTraP2 26.3.1"}, "notes": ["A carrier's mass is the harmonic mean over directions.", "The distance to the next band is the least at one k-point, among the states within 0.1 eV of the edge.", "The masses are averaged over magnetic domains.", "The moments are held in their order, which a real crystal may have lost at 300 K. Another order, even of nearly the same energy, can halve or double a heavy mass.", "Values are capped at 50 mₑ. A heavier mass is only rough, and the interpolation's noise can make it far too light.", "In reality an actinide's 5f bands are much changed by spin–orbit coupling and by correlation, which are left out, so the figures for any edge that is made of them are only a rough guide.", "The remaining notes are on the crystal's structure and ground state.", "Few compounds of Pa have been made, so a missing competing phase is likelier than usual.", "A partly filled 5f shell has several states in r²SCAN, and a calculation can end in one that is up to 0.1 eV per atom above the lowest, with another gap and another ranking of the magnetic orders.", "r²SCAN puts the filled 5f levels of protactinium too high and the empty ones too low, so the real gap may be much wider than r²SCAN's.", "With spin–orbit coupling a gap in r²SCAN is usually too narrow, so it needn't be nearer the real one than the gap without.", "r²SCAN can choose the wrong magnetic order, or give one to a crystal that really has none."], "caution": "Some of these results are doubtful; see the notes after them.", "values": {"electron_mass_mₑ": 7.8, "electron_masses_by_direction_mₑ": {"along a": 4.8, "along c": 7.6, "along b": 22}, "electron_density_of_states_mass_mₑ": 11, "effective_density_of_conduction_states_at_300_K_per_cm3": 8.7e+20, "distance_to_the_next_conduction_band_of_its_spin_eV": 0.0, "hole_mass_mₑ": "over 50", "hole_masses_by_direction_mₑ": {"along c": "over 50", "along a": "over 50", "along b": "over 50"}, "hole_density_of_states_mass_mₑ": 26, "effective_density_of_valence_states_at_300_K_per_cm3": 3.3e+21, "distance_to_the_next_valence_band_of_its_spin_eV": 0.0}, "structure": {"cell": {"a": 4.131, "b": 13.732, "c": 10.638}, "sites": [["K", "4c", 0, 0.2599, 0.25], ["Li", "4c", 0, 0.5358, 0.25], ["Pa", "4a", 0, 0, 0], ["S", "4c", 0, 0.9429, 0.25], ["S", "8f", 0, 0.3759, 0.5571]], "relaxed_in": "r²SCAN", "starting_structure": "a calculated one from the Open Quantum Materials Database"}, "ground_state": {"method": "r²SCAN", "program": "dft", "energy_above_hull_meV_per_atom": 0, "magnetic_order": "antiferromagnetic"}, "notes_on_the_results": {"notes": ["Holes: 140 mₑ along c, 180 along a and 180 along b, with a harmonic mean of 160. Their density-of-states mass, with all bands and valleys, is 25.9 mₑ. At the edge's own wavevector, the next band of its spin lies 0.03 eV lower. Among the states within 0.1 eV of the edge, that vertical distance falls to zero.", "The gap of these bands, 0.83 eV, is well under HSE06's, 2.39, so their edges may be other states than the real ones, or have other shapes.", "The magnetic cell is twice as large as the crystal's primitive cell. That folds the bands, so the next band can be the same one, brought from another wavevector.", "The remaining notes are on the crystal's structure and ground state.", "The ground state's moments on protactinium are the spins alone, without the orbital moments that spin–orbit coupling brings. The real moments on protactinium, and their order, may be quite different, or they may vanish."], "on_the_method": {"known_error": "We have no test on magnets or on bands as narrow as its electrons' and holes', whose masses depend strongly on the functional, and whose real carriers often hop as small polarons."}}, "run_times": {"this_property": ["r²SCAN single point with band energies, 6 runs (24 atoms, 72 k-points, spin-polarised): from 18 s (bands at 32 k-points) to 3.0 min (bands at 320 k-points) on 16 vCPUs, summing to 6.5 min.", "BoltzTraP2, band interpolation and Boltzmann transport (24 atoms, 22 bands, 477 irreducible k-points): 5 s on 4 vCPUs (AMD EPYC).", "Together these used 1.7 vCPU-hours."]}}